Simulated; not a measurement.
{"formula": "NiOCl", "space_group": "Pmmn", "property": "magnetic ground state among collinear orders", "method": {"name": "r²SCAN+U+rVV10 (U = 2.4 eV on Ni)", "program": "dft", "known_error": "On oxides and halides with a U in our tests, it told rightly whether a magnet has a net moment or is an antiferromagnet in 158 of 184, missed measured ordered moments by 0.3 μB on average, and gave an order to 10 of 11 that really have none. Its competing phases and elements may have used any of our builds. Put on one zero, their energies agreed within 0.13 meV per atom in nine of ten, but about one magnetic run in fifty ended in another state."}, "notes": ["The moments are spins alone, and a site's is that within a sphere whose radius is about 0.4 of its atom's shortest bond.", "The polarisation is averaged over about 0.1 eV."], "caution": "Some of these results are doubtful; see the notes after them.", "values": {"magnetic_order": "ferromagnetic", "kind_of_order_is_decided_in_this_method": true, "net_moment_μB_per_formula_unit": 1.0, "magnetisation_T": 0.26, "site_moments_μB": {"Ni": 1.2, "O": -0.16, "Cl": -0.07}, "spin_polarisation_at_fermi_level_percent": 100, "whole_band_gap_of_the_insulating_spin_eV": 2.45, "list_of_orders": [{"order": "parallel spins", "energy_meV_per_magnetic_atom": 0}, {"order": "spins opposed in none of the Ni–Ni pairs at 2.96 Å, none at 3.77 Å and all at 6.35 Å", "energy_meV_per_magnetic_atom": 10.5}, {"order": "spins opposed in 1/4 of the Ni–Ni pairs at 2.96 Å, half at 3.77 Å and 3/4 at 6.35 Å", "energy_meV_per_magnetic_atom": 65}, {"order": "spins opposed in 1/4 of the Ni–Ni pairs at 2.96 Å, none at 3.77 Å and 1/4 at 6.35 Å", "energy_meV_per_magnetic_atom": 69}, {"order": "spins opposed in half of the Ni–Ni pairs at 2.96 Å, all at 3.77 Å and half at 6.35 Å", "energy_meV_per_magnetic_atom": 106}]}, "structure": {"origin_choice": 2, "cell": {"a": 3.115, "b": 3.768, "c": 7.535}, "sites": [["Ni", "2a", 0.25, 0.25, 0.111], ["O", "2b", 0.25, 0.75, 0.0561], ["Cl", "2b", 0.25, 0.75, 0.6705]], "relaxed_in": "r²SCAN+U+rVV10 (U = 2.4 eV on Ni)", "starting_structure": "a guess, made by putting other elements into another crystal's structure, and relaxing or resizing it with learned potentials"}, "ground_state": {"method": "r²SCAN+U+rVV10", "program": "dft", "energy_above_hull_meV_per_atom": 154}, "notes_on_the_results": {"notes": ["By their coarse meshes of k-points, the list's energies can be several meV off.", "The pairs that O bridges at over 140° are Ni–O–Ni at 3.77 Å (155°).", "This is the lowest state found from ten collinear starts. The list's distances and energies, per Ni, are from rougher runs with fewer k-points, on the structure relaxed from parallel spins. With the two compared states relaxed and with the full k-points, the best other state lies 9.4 meV per Ni higher. The list leaves out further states, from +72 up.", "The electrons with a U may settle in several states, and this is the lowest that a search found in this cell.", "It is a half-metal, with its gap in the minority spin.", "The crystal comes out as a metal with its U, which suits insulators: a U favours moments, and an order of charges or orbitals that would open a gap can be missed."]}}